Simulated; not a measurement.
{"formula": "TaNbAl6", "space_group": "P4/mmm", "property": "optical response and colour of a metal", "method": {"name": "r²SCAN", "program": "dft", "known_error": "In our tests on 21 metals, its reflectance near 633 nm missed the measured one by 4 percentage points in the median, but by 19 to 28 in copper, TiN and AuAl₂, and in an earlier test by 38 in VN."}, "notes": ["The spectrum is that of independent particles, without local fields or spin–orbit coupling. The free electrons' damping isn't calculated, but taken as 0.1 eV. The transitions between bands are smeared by 0.1 eV, and their lifetimes, which would smooth peaks and dips, are left out.", "A reflectance is a flat surface's at normal incidence, and the colour is that of its mirror reflection in daylight. They and ε are means over polarisations. The film is free-standing and has that mean ε, and the sunlight is AM1.5G. The sphere is far smaller than the wavelength, and a value for a range is a mean over photon energy.", "The lowest plasmon is taken as the first energy at which ε₁ rises through zero with an ε₂ under 2, or under 5 if that zero is sharp. The strongest peak of energy loss can lie far higher. Over 8 eV ε₁ often grazes zero, so the plasmon can be many eV wide, and another zero could have counted. Its energy hasn't been tested against measurement."], "values": {"unscreened_plasma_energy_of_free_electrons_eV": 1.76, "least_unscreened_plasma_energy_over_polarisations_eV": 1.68, "polarisation_of_plasmon_and_onset": "along c", "lowest_plasmon_eV": 18.13, "interband_onset_eV": null, "reflectance_percent": {"450 nm": 55, "550 nm": 52, "633 nm": 55, "650 nm": 55}, "permittivity_at_633_nm": {"ε1": 20, "ε2": 32}, "interband_ε2": {"0.5 eV": 7.9, "0.75 eV": 11, "1 eV": 12, "1.25 eV": 13, "1.5 eV": 15, "2 eV": 31, "3 eV": 33, "5 eV": 15}, "colour_CIELAB": {"L*": 78, "a*": 2, "b*": -2, "C*": 3}, "sunlight_absorbed_by_an_opaque_piece_percent": 48, "daylight_through_a_10_nm_film_percent": 16, "width_of_hyperbolic_range_eV": 0.0, "absorption_of_a_small_sphere_in_water_um2_per_um3": {"400 to 700 nm": 5.9, "700 to 1350 nm": 1.7}, "mean_interband_ε2_from_800_to_2500_nm": 12}, "structure": {"cell": {"a": 3.835, "c": 8.542}, "sites": [["Ta", "1a", 0, 0, 0], ["Nb", "1d", 0.5, 0.5, 0.5], ["Al", "1b", 0, 0, 0.5], ["Al", "1c", 0.5, 0.5, 0], ["Al", "4i", 0, 0.5, 0.2491]], "relaxed_in": "r²SCAN", "starting_structure": "a calculated one from the Materials Project"}, "ground_state": {"method": "r²SCAN", "program": "dft", "energy_above_hull_meV_per_atom": 0, "magnetic_order": "none"}, "notes_on_the_results": {"notes": ["The free electrons' plasma energy is 1.76 eV (1.7 across c and 1.9 along c). The plasmon is given for light polarised along c, where the crystal conducts best. That polarisation's ε₁ first rises through zero at 0.30 eV, but with an ε₂ of 15 that is too damped to count as a plasmon. The lowest zero that is sharp, or has little loss, is the plasmon at 18.13 eV.", "Up to 8 eV, the mean ε₂ of the transitions between bands has local peaks of 32 at 1.9 eV and 35 at 3.1 eV. For light polarised along c, the ε₂ of the transitions between bands is already over 1 at 0.3 eV, the lowest energy that is looked at, so no onset is given. A clear window, in which it stays under 1 just above the plasmon, is looked for only where the plasmon lies under 5 eV.", "At 633 nm, by axis, ε is 19 + 20i across c and 23 + 56i along c. Depending on the polarisation, it reflects 49% across c and 65% along c, a contrast of 16 points.", "The absorption of a small sphere of it in water has no strong, clear peak between 0.5 and 5 eV, but rises to 36 μm² per μm³ by 5 eV. The sphere's plasmon needs ε₁ near −3.5 and a small ε₂.", "From 2.28 eV to 3.27 eV, ε₁ is negative for one polarisation and positive for another, and that is the widest of several such stretches. But to count as hyperbolic it has to be larger in size than ε₂ in both, and no such range is 0.05 eV wide. Within that stretch it comes nearest at 3.16 eV, where ε is 8.4 + 40i across c and −5.3 + 24i along c."]}, "run_times": {"this_property": ["r²SCAN single point with independent-particle optics (8 atoms, 486 k-points, 49 empty bands, k·p interpolation between the k-points): 3.3 min on 4 vCPUs (AMD EPYC)."]}}